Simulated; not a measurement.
{"formula": "LiLaPH", "space_group": "P4/nmm", "property": "refractive index and optical absorption", "method": {"name": "r²SCAN by independent particles, moved to HSE06's gap, without excitons, local fields, phonons or spin–orbit coupling", "program": "dft", "known_error": "In our tests on 54 crystals with direct gaps over 1.2 eV, it missed the refractive index measured below the gap by 3% on average, while Abbe numbers were about a quarter too high, and absorption near the edge was often only half the measured."}, "notes": ["r²SCAN misplaces the f levels of La, so the transitions from or to them are unreliable."], "structure": {"origin_choice": 2, "cell": {"a": 4.02, "c": 8.36}, "sites": [["Li", "2a", 0.75, 0.25, 0], ["La", "2c", 0.25, 0.25, 0.3281], ["P", "2c", 0.25, 0.25, 0.8111], ["H", "2b", 0.75, 0.25, 0.5]], "relaxed_in": "r²SCAN", "starting_structure": "a calculated one from the Alexandria database"}, "values": {"refractive_index_at_long_wavelengths": 3.18, "electronic_permittivity": 10.1, "refractive_index_at_589_nm": 4.14, "refractive_index_at_589_nm_by_polarisation": {"across c": 3.86, "along c": 4.66}, "birefringence_at_long_wavelengths": 0.009, "birefringence_at_589_nm": 0.8, "abbe_number": null, "onset_of_direct_absorption_at_1_per_μm_eV": 1.17, "onset_above_band_gap_eV": 0.23, "onset_of_direct_absorption_at_10_per_μm_eV": 2.03, "direct_absorption_at_589_nm_per_μm": 19, "efficiency_of_an_ideal_solar_cell_0.5_μm_thick_by_direct_absorption_percent": 24.0}, "ground_state": {"method": "r²SCAN", "program": "dft", "energy_above_hull_meV_per_atom": 5, "magnetic_order": "none"}, "notes_on_the_results": {"notes": ["Every transition is moved up by 0.18 eV, which makes the least direct gap 1.01 eV, as in HSE06. The band gap in HSE06 is 0.94 eV, and without phonons nothing is absorbed between the two.", "The transition across r²SCAN's least direct gap, at Z, is forbidden or nearly so: its Kane energy 2|p|²/m is under 0.01 eV. The first transition at that point whose mean Kane energy is 1 eV or more lies 1.04 eV higher.", "Some polarisation reaches 1 per μm at 1.16 eV, and at 1.75 eV all of them do, a spread of 0.59 eV. By axis, it is first reached at 1.16 eV across c and 1.75 eV along c.", "Up to 8 eV, the mean ε₂, smoothed by 0.1 eV, has peaks of 1.5 at 1.3 eV, 12 at 2.8 eV and 8.2 at 6.0 eV.", "Light of 589 nm lies above the direct gap, so the index there is the real part of a complex one, which we haven't tested and which can change fast with the wavelength. The mean index doesn't rise from 656 nm to 486, where it is 3.85 and 3.77, so it has no Abbe number.", "Sunlight (AM1.5G) offers 51.5 mA/cm² above the band gap of 0.94 eV, of which a film 500 nm thick on a mirror, with no reflection at its front, absorbs 40.3 by direct transitions. With only the radiative loss of a perfect absorber with that gap, a film's efficiency would be 24.0%.", "The onsets share the error of HSE06's gap. In our tests on 27 semiconductors to which it gave under 1 eV, HSE06 missed the measured gap by 0.2 eV on average.", "The remaining notes are on the crystal's structure and ground state.", "At its size, the gap in r²SCAN is typically 20 to 40% too narrow, by our tests, and can be under half the real one."]}, "run_times": {"this_property": ["HSE06 single point with band energies (8 atoms, 128 k-points, bands at 2 k-points): 18 s on 16 vCPUs (Intel Xeon).", "r²SCAN single point with independent-particle optics (8 atoms, 216 k-points, 72 bands, k·p interpolation between the k-points): 30 s on 4 vCPUs (Intel Xeon).", "r²SCAN single point with independent-particle optics (8 atoms, 216 k-points, 1 k-point for the optics, 36 empty bands): 10 s on 4 vCPUs (Intel Xeon).", "Together these used 7.5 vCPU-minutes."]}}